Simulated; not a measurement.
{"subject": "Segregation of B to the coincidence interface of Rh(111) with TiN(001)", "series": ["Guests at the coincidence interface of Rh(111) with TiN(001), in which the guest changes", "B at the interfaces of Rh (fcc), in which the other material or the faces that meet changes"], "method": "Plane-wave PAW r²SCAN, at a cutoff of 510 eV, with no spin–orbit coupling, zero-point energy or entropy. The periodic cell has 184 sites and one guest for every 1.00 nm² of the interface, 9.7 Å from its images. Its size is fixed, and its second interface, whose atoms are held, is 13.3 Å away across the Rh. The learned potential PET-MAD proposed forms at the interface from 112 starts. r²SCAN relaxed 7 of those forms, mostly the likeliest to be lowest. The perfect crystal, in a cell of 108 sites, was searched likewise. The starts had the guest both on sites and in holes, and an atom that it replaces goes to the perfect crystal. A guest beside a vacancy wasn't tried, and a large one may lie lower there. Nor was it tried on the sites of the TiN or inside that, where it may lie lower. Relaxations ran to 0.015 eV/Å, looser than the program's default, on 4 k-points with a Gaussian smearing of 0.25 eV. Each energy is a single point on 25 k-points, at a smearing of 0.15 eV, with a search for lower electronic states, extrapolated to no smearing. In those the program solves a few k-points and interpolates to the rest, which isn't its default, and the search's trials take a coarser mesh. The other cells' meshes are about as dense. The other methods are such single points on r²SCAN's lowest structures, scaled to their own volume of Rh: PBEsol (480 eV, lengths × 0.9943) and RPBE (480 eV, lengths × 1.0142). Neighbours are an element's atoms up to 1.25 times as far as its nearest. A segregation energy is a form's energy less that of the guest's lowest form in the perfect crystal, so a negative one means that the interface binds it. Whether the guest would dissolve or precipitate isn't tested.", "known_errors": "In our tests on 6 cases at interfaces, twice the area moved the lowest segregation energy by 0.04 eV on average (8% of the mean size, and at most 0.11 eV), and the change in the work of separation by 0.07 eV on average (8% of the mean size, and at most 0.18 eV). Harder searches on other potentials found a form over 0.05 eV lower, in the bulk or at the interface, in none of 20 random cases, and on the faces in 4 of 20. None of those tests had a compound wire or SiO2. ", "lab_check": "Too few measurements could be compared to pass or fail our segregation energies at interfaces. Against the only one, a loosely measured enthalpy at Al's interface with Al₂O₃, r²SCAN bound the guest too weakly, by 57% of the measured size.", "clean_interface": {"method": "r²SCAN", "surface_cells_of_wire_and_partner": [16, 11], "angle_between_their_shortest_lattice_vectors_deg": 4.3, "wire_strain_percent": 0, "partner_principal_strains_percent": [2.4, -0.8], "wire_thickness_A": 13.3, "partner_thickness_A": 8.7, "wire_atoms_in_a_full_layer": 16, "wire_atoms_added_at_the_interface": 0, "wires_outer_layers": [{"atoms": 16, "spacing_from_the_partners_first_layer_A": 2.33}], "pairs_across_the_interface": {"Rh-N": {"shortest_A": 2.12, "within_2.56_A": {"pairs_per_nm2": 5.0, "mean_A": 2.19}}, "Rh-Ti": {"shortest_A": 2.45, "within_3.62_A": {"pairs_per_nm2": 45.0, "mean_A": 2.95}}}, "work_of_separation_J_m2": 2.17, "work_of_parting_one_layer_within_the_wire_J_m2": 3.82, "found_by": "learned potentials' searches over translations and the number of the wire's atoms, with the lowest forms relaxed in r²SCAN. The orientation and termination were chosen, and the interface was kept sharp."}, "in_the_perfect_crystal": [{"form": "interstitial", "r²SCAN": {"nearest_site_of_the_clean_cell_A": 1.9, "guest_to_neighbours_A": {"Rh": [2.03, 2.03, 2.03, 2.03, 2.03, 2.03]}, "guest_Voronoi_volume_A3": 8.3, "largest_move_of_the_host_A": 0.13, "guest_Bader_charge_e": 0.31}}, {"form": "in place of Rh", "r²SCAN": {"site_without_the_guest": {"neighbours": "12 Rh at a mean 2.69 Å", "Voronoi_volume_A3": 13.7}, "guest_off_that_site_A": 1.3, "guest_to_neighbours_A": {"Rh": [2.03, 2.03, 2.03, 2.03, 2.5]}, "guest_Voronoi_volume_A3": 12.1, "largest_move_of_the_host_A": 0.06, "guest_Bader_charge_e": 0.33, "above_the_lowest_eV": 1.23}}], "at_the_interface": [{"form": "interstitial, on the plane", "such_places_per_nm2": 1.0, "r²SCAN": {"nearest_site_of_the_clean_cell_A": 1.38, "guest_to_neighbours_A": {"N": [1.42]}, "guest_Voronoi_volume_A3": 8.5, "largest_move_of_the_host_A": 0.2, "guest_Bader_charge_e": 0.84, "segregation_energy_eV": -1.05}}, {"form": "interstitial, on the plane", "such_places_per_nm2": 1.0, "r²SCAN": {"nearest_site_of_the_clean_cell_A": 1.37, "guest_to_neighbours_A": {"N": [1.42]}, "guest_Voronoi_volume_A3": 8.4, "largest_move_of_the_host_A": 0.26, "guest_Bader_charge_e": 0.82, "segregation_energy_eV": -0.92}}, {"form": "interstitial, on the plane", "such_places_per_nm2": 1.0, "r²SCAN": {"nearest_site_of_the_clean_cell_A": 1.33, "guest_to_neighbours_A": {"N": [1.41]}, "guest_Voronoi_volume_A3": 8.5, "largest_move_of_the_host_A": 0.22, "guest_Bader_charge_e": 0.84, "segregation_energy_eV": -0.9}}, {"form": "interstitial, on the plane", "such_places_per_nm2": 1.0, "r²SCAN": {"nearest_site_of_the_clean_cell_A": 1.34, "guest_to_neighbours_A": {"N": [1.41]}, "guest_Voronoi_volume_A3": 8.7, "largest_move_of_the_host_A": 0.25, "guest_Bader_charge_e": 0.86, "segregation_energy_eV": -0.86}}, {"form": "interstitial, 2.1 Å from the plane", "such_places_per_nm2": 1.0, "r²SCAN": {"nearest_site_of_the_clean_cell_A": 1.87, "guest_to_neighbours_A": {"Rh": [2.03, 2.06, 2.07, 2.08, 2.08, 2.08]}, "guest_Voronoi_volume_A3": 8.9, "largest_move_of_the_host_A": 0.17, "guest_Bader_charge_e": 0.21, "segregation_energy_eV": -0.62}}, {"form": "interstitial, on the plane", "such_places_per_nm2": 1.0, "r²SCAN": {"nearest_site_of_the_clean_cell_A": 1.27, "guest_to_neighbours_A": {"N": [1.43], "Rh": [1.97, 2.06, 2.11]}, "guest_Voronoi_volume_A3": 8.5, "largest_move_of_the_host_A": 0.58, "guest_Bader_charge_e": 0.82, "segregation_energy_eV": -0.56}}], "lowest_form": {"segregation_energy_eV": {"r²SCAN": -1.05, "PBEsol": -1.21, "RPBE": -1.03}, "agreement": "The methods agree on the sign. In r²SCAN, PBEsol and RPBE the interface binds the guest. They span 0.18 eV, or 15% of the largest."}, "cohesion": {"method": "The cell is parted between its two materials by 13 Å of vacuum, with a dipole correction, and relaxed. The change in the work of separation is the guest's energy on the faces less that in its lowest form at the interface (Rice and Wang's measure), so a positive one strengthens it and a negative one embrittles it. This is ideal brittle parting, with no plasticity, and it matters only as far as the guest gathers there. r²SCAN relaxed 5 of the potential's forms on the faces. The two materials stay joined at the cell's second interface.", "lab_check": "This sort missed its lab check, of the sign of a guest's effect on adhesion. With the guest in the lowest form that counted on either face, r²SCAN (in some cases r²SCAN+rVV10) had the right sign in 12 of 13 cases where it lowers a measured adhesion, and in 6 of 11 where it raises one (3 of 11 before we found values on oxides' faces unsound, and stopped counting them). With the guest kept on the wire's face those were 9 of 13 and 9 of 11. Most of the measurements are loose, and a bare face can be far more reactive than a real one.", "doubts": ["Some of these results are doubtful; see the notes after them."], "with_the_guest_on_the_face_of_the_wire": {"form": "added, 0.9 Å beneath the outermost plane of the face of Rh", "r²SCAN": {"guest_to_neighbours_A": {"Rh": [2.01, 2.01, 2.01, 2.07, 2.07, 2.08]}, "guest_Voronoi_volume_A3": 8.5, "largest_move_of_the_host_A": 0.25, "guest_Bader_charge_e": 0.33, "change_in_work_function_eV": -0.01, "segregation_energy_eV": -0.35}, "change_in_work_of_separation_eV_per_guest": {"r²SCAN": 0.7, "PBEsol": 0.87, "RPBE": 0.75}, "at_this_coverage": {"r²SCAN": {"J_m2": 0.11, "percent_of_the_clean_work": 5.2}}, "agreement": "The methods agree on the sign. In r²SCAN, PBEsol and RPBE it raises the work of separation of the interface. They span 0.17 eV, or 20% of the largest."}, "with_the_guest_on_the_face_of_the_other_material": {"form": "added, 1.2 Å beyond the outermost plane of the face of TiN", "r²SCAN": {"guest_to_neighbours_A": {"N": [1.36]}, "largest_move_of_the_host_A": 0.13, "guest_Bader_charge_e": 0.47, "change_in_work_function_eV": 0.83, "segregation_energy_eV": 1.87}, "change_in_work_of_separation_eV_per_guest": {"r²SCAN": 2.92, "PBEsol": 3.19, "RPBE": 2.97}, "at_this_coverage": {"r²SCAN": {"J_m2": 0.47, "percent_of_the_clean_work": 21.5}}, "agreement": "The methods agree on the sign. In r²SCAN, PBEsol and RPBE it raises the work of this parting, which isn't the easiest. They span 0.27 eV, or 8% of the largest."}, "notes_on_the_results": {"doubts": ["In r²SCAN, on the faces, the cell without the guest is magnetic, which may be an artefact."]}}, "structure": {"about": "The lowest form at the interface, relaxed in r²SCAN, in Å, from the guest outwards. The interface is normal to z.", "cell": [[-2.687, 9.309, 0.0], [-10.749, 0.0, 0.0], [0.408, 1.382, 21.998]], "atoms": "B 0.00 0.00 0.00; N -0.05 0.02 1.42; Rh 0.00 1.54 -1.30; Rh -1.35 -0.88 -1.26; Rh 1.38 -0.90 -1.23; Ti -0.44 -2.18 1.06; Ti 2.10 -0.47 1.22; Ti -2.23 0.40 1.08; Ti 0.25 2.26 1.17; N 2.40 1.68 1.25; Rh 2.70 1.48 -0.86; Rh -2.67 1.47 -1.26; N 1.65 -2.51 1.38; N -2.49 -1.70 1.38; N -1.76 2.55 1.36; Ti -0.05 0.03 3.39; Rh 0.05 -3.21 -1.26; Rh 0.04 -0.09 -3.45; N 2.03 -0.41 3.35; N 0.32 2.14 3.33; N -0.41 -2.11 3.37; N -2.13 0.44 3.36; Rh 1.31 3.84 -0.94; Rh -1.34 3.79 -1.23; Rh -3.94 -0.85 -1.21; Rh 4.07 -0.88 -0.88; Rh 1.42 2.27 -3.32; Rh 2.76 -0.06 -3.27; Rh -2.59 -3.19 -1.24; Rh -1.32 2.23 -3.46; Rh 2.67 -3.20 -1.19; Rh -2.65 -0.07 -3.46; N 4.11 -0.84 1.26; Rh 1.38 -2.41 -3.42; Rh -1.30 -2.41 -3.46; Ti 2.39 1.70 3.34; N 0.69 4.24 1.23; Ti -2.47 -1.69 3.35; N -4.20 0.84 1.35; N -0.78 -4.22 1.35; Ti 1.65 -2.52 3.39; Ti -1.77 2.56 3.36; Ti 4.50 1.29 1.17; Ti 1.27 -4.55 1.11; Ti 2.76 3.83 1.21; Ti -4.57 -1.28 1.16; Ti 3.71 -2.96 1.16; Ti -2.83 -3.84 1.13; Ti -3.80 2.92 1.06; Ti 4.11 -0.83 3.38; Ti -4.19 0.86 3.37; Ti -0.77 -4.23 3.36; Ti 0.68 4.25 3.38; N -0.04 0.01 5.53; Rh -5.29 1.44 -1.18; Rh -3.98 3.79 -1.26; Rh 4.16 3.75 -0.94; Rh 4.07 2.24 -3.28; N 4.47 1.29 3.32; Rh 1.42 0.70 -5.52; Rh -4.00 2.26 -3.45; Rh 4.10 -2.41 -3.24; Rh -4.00 -2.42 -3.37; N 2.76 3.83 3.31; N -4.57 -1.26 3.33; N -2.86 -3.80 3.30; Rh -1.31 0.68 -5.60; N 3.74 -2.95 3.33; Rh 0.04 -1.65 -5.59; Ti 2.04 -0.40 5.48; Rh 0.04 -4.75 -3.46; N -3.83 2.98 3.32; Ti 0.32 2.14 5.48; Ti -0.41 -2.10 5.50; Ti -2.11 0.43 5.49; N -1.39 4.67 3.35; N 2.40 1.72 5.48; N -2.48 -1.68 5.49; Rh -5.34 -0.10 -3.35; N 1.67 -2.52 5.54; Rh 0.06 3.03 -5.54; N -1.75 2.55 5.51; Rh 2.76 -1.64 -5.51; Rh 5.48 -3.21 -0.88; Rh -2.66 -4.73 -3.41; Rh -2.68 -1.65 -5.59; Rh 2.73 -4.73 -3.37; N 5.81 -3.36 1.24; Rh 2.75 3.02 -5.49; Rh 4.08 0.68 -5.52; Rh -2.66 3.01 -5.61; N 4.11 -0.82 5.49; Rh -4.02 0.68 -5.60; N -5.93 3.40 1.22; N -4.20 0.87 5.49; N -0.77 -4.22 5.50; Rh 1.40 -3.97 -5.57; N 0.69 4.26 5.51; Rh -1.33 -3.98 -5.60; Ti 4.47 1.33 5.44; Ti -2.85 -3.80 5.41; Ti 2.76 3.84 5.43; Ti -4.57 -1.23 5.44; Ti 3.74 -2.95 5.47; Ti -3.83 2.96 5.46; Ti -1.39 4.68 5.49; Ti 5.81 -3.36 3.35; Ti -5.91 3.40 3.35; Ti -0.07 0.08 7.68; N 0.32 2.14 7.52; Rh 0.06 1.45 -7.70; N 2.06 -0.38 7.58; Rh 1.41 -0.87 -7.69; N -2.12 0.39 7.57; Rh 5.43 -4.75 -3.19; N -0.42 -2.13 7.59; Rh -1.34 -0.88 -7.74; Rh 5.40 -1.65 -5.53; Rh 4.09 -3.97 -5.49; Rh -4.01 -3.97 -5.55; Ti -2.49 -1.74 7.58; Ti 2.44 1.70 7.64; Ti 1.65 -2.50 7.67; Ti -1.77 2.60 7.62; Rh -5.36 3.01 -5.58; Rh 2.75 1.46 -7.73; Rh -2.68 1.45 -7.77; Rh 0.02 -3.21 -7.73; N 5.81 -3.35 5.47; Ti 4.15 -0.84 7.59; Rh 1.41 3.79 -7.70; Rh -1.30 3.78 -7.72; Ti -4.21 0.87 7.57; N -5.91 3.41 5.47; Rh 2.76 -3.19 -7.69; Ti 0.74 4.24 7.67; N -2.86 -3.79 7.43; Rh 4.09 -0.87 -7.77; Rh -4.01 -0.88 -7.82; Rh -2.68 -3.20 -7.79; N 4.48 1.35 7.54; N -4.57 -1.20 7.54; N 2.78 3.87 7.56; N 3.77 -2.92 7.59; N -3.82 2.94 7.55; N -1.42 4.66 7.61; Rh -4.02 3.78 -7.78; Rh -5.35 1.44 -7.81; Ti -3.52 5.07 7.59; Rh 0.05 -0.11 -9.81; Rh -2.23 -0.19 9.66; Rh 5.41 -3.20 -7.78; Rh -0.87 -2.56 9.68; Rh 0.46 -0.28 10.05; Ti 5.86 -3.33 7.59; Rh -0.84 2.05 9.93; Rh -1.31 2.21 -9.86; Rh 1.40 2.24 -9.85; Rh 1.40 -2.43 -9.81; Ti -5.92 3.48 7.59; Rh 3.03 -0.29 9.82; Rh 2.74 -0.10 -9.92; Rh -1.34 -2.42 -9.93; Rh -2.67 -0.07 -10.00; Rh 1.76 2.05 10.01; Rh -3.57 2.16 9.68; Rh 1.80 -2.61 10.07; Rh -3.55 -2.62 9.87; Rh 4.47 1.94 9.66; Rh -2.15 4.41 9.74; Rh -6.69 3.78 -7.78; Rh 0.45 4.36 10.05; Rh 4.41 -2.65 9.71; Rh -3.99 2.25 -9.99; Rh 0.02 -4.77 -9.90; Rh 4.05 2.20 -10.01; Rh -3.99 -2.43 -10.00; Rh 3.14 4.32 9.68; Rh 4.05 -2.44 -10.00; Rh 2.75 -4.75 -9.82; Rh 5.83 -0.39 9.71; Rh -2.65 -4.75 -9.97; Rh -5.34 -0.12 -10.06; Rh -4.89 4.41 9.87; Rh 5.39 -4.78 -10.00"}, "run_times": ["relaxations with the learned potential PET-MAD, which propose the guest's sites, 4 runs (108 to 184 atoms): 91 to 620 s each on 16 vCPUs (AMD EPYC).", "r²SCAN relaxation, 3 runs (108 to 109 atoms): 135 to 294 s each on 8 vCPUs (AMD EPYC, Intel Xeon).", "r²SCAN single point, with a search for lower electronic states, in the DFT code, 2 runs (108 to 184 atoms): 35 to 170 s each on one H200.", "r²SCAN single point, with a search for lower electronic states, in the DFT code, 9 runs (108 to 185 atoms): 429 to 2,759 s each on 16 vCPUs (AMD EPYC, Intel Xeon).", "PBEsol stresses of the perfect crystal, for its lattice, in the DFT code (1 atoms): 6 s on 16 vCPUs (AMD EPYC).", "PBEsol single point, with a search for lower electronic states, in the DFT code, 2 runs (109 to 185 atoms): 327 to 2,833 s each on 16 vCPUs (AMD EPYC, Intel Xeon).", "PBEsol single point, with a search for lower electronic states, in the DFT code, 4 runs (108 to 185 atoms): 25 to 48 s each on one H100.", "RPBE stresses of the perfect crystal, for its lattice, in the DFT code (1 atoms): 5 s on 16 vCPUs (AMD EPYC).", "RPBE single point, with a search for lower electronic states, in the DFT code, 2 runs (109 to 185 atoms): 303 to 1,401 s each on 16 vCPUs (AMD EPYC, Intel Xeon).", "RPBE single point, with a search for lower electronic states, in the DFT code, 3 runs (108 to 184 atoms): 24 to 46 s each on one H200.", "r²SCAN relaxation, 14 runs (184 to 185 atoms): 181 to 2,761 s each on 16 vCPUs (AMD EPYC, Intel Xeon).", "PBEsol single point, with a search for lower electronic states, in the DFT code, 2 runs (184 atoms): 29 to 42 s each on one H200.", "r²SCAN relaxation (184 atoms): 18 s on one H200.", "r²SCAN relaxation, 3 runs (183 to 185 atoms): 19 to 20 s each on one H100.", "r²SCAN single point, with a search for lower electronic states, in the DFT code, 3 runs (185 atoms): 145 to 150 s each on one H100.", "RPBE single point, with a search for lower electronic states, in the DFT code, 3 runs (185 atoms): 50 to 59 s each on one H100."]}